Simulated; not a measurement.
{"formula": "NaV2AsO8", "space_group": "C2/m", "property": "effective masses", "method": {"name": "r²SCAN without spin–orbit coupling or phonons, as the bare bands' conductivity masses, averaged over each edge's carriers at 300 K", "program": "The DFT code and BoltzTraP2 26.3.1", "known_error": "In our tests against HSE06 with spin–orbit coupling, r²SCAN's mean masses were 8% off for the electrons of 12 semiconductors and 13% off for the holes of nine, which were mostly too light."}, "notes": ["A carrier's mass is the harmonic mean over directions.", "The distance to the next band is the least at one k-point, among the states within 0.1 eV of the edge.", "Coordinates of k are in the reciprocal axes of the conventional cell.", "The remaining notes are on the crystal's structure and ground state.", "In a chromate or an alkali metal's vanadate, the gap in r²SCAN can be too wide, as four were by 15 to 23% in our tests."], "values": {"electron_mass_mₑ": 2.8, "electron_masses_by_direction_mₑ": {"along b": 1.0, "at 3° from the normal to the bc plane": 9.0, "at 3° from c": 45}, "electron_density_of_states_mass_mₑ": 12, "effective_density_of_conduction_states_at_300_K_per_cm3": 9.8e+20, "conduction_bottom_at": "near k = (0.1, 0.6, −0.08)", "distance_to_the_next_conduction_band_eV": 0.55, "hole_mass_mₑ": 2.2, "hole_masses_by_direction_mₑ": {"along b": 1.4, "at 20° from [101]": 1.7, "at 8° from [10−1]": 33}, "hole_density_of_states_mass_mₑ": 3.7, "effective_density_of_valence_states_at_300_K_per_cm3": 1.8e+20, "valence_top_at": "zone-boundary point k = (0, 0, 0.5)", "distance_to_the_next_valence_band_eV": 0.33}, "structure": {"cell": {"a": 8.372, "b": 5.484, "c": 6.744, "beta": 89.41}, "sites": [["Na", "2a", 0, 0, 0], ["V", "4i", 0.3628, 0, 0.2828], ["As", "2c", 0, 0, 0.5], ["O", "4i", 0.2156, 0, 0.4615], ["O", "4i", 0.2902, 0, 0.0644], ["O", "8j", 0.0205, 0.2304, 0.6929]], "relaxed_in": "r²SCAN", "starting_structure": "a calculated one from the Alexandria database"}, "ground_state": {"method": "r²SCAN", "program": "dft", "energy_above_hull_meV_per_atom": 15, "magnetic_order": "none"}, "run_times": {"this_property": ["r²SCAN single point with band energies, 2 runs (12 atoms, 60 k-points): 8 s (bands at 1 k-point) and 19 s (bands at 93 k-points) on 4 vCPUs (Intel Xeon).", "r²SCAN single point with band energies, 4 runs (12 atoms, 60 k-points): from 9 s (bands at 296 k-points) to 29 s (bands at 320 k-points) on 16 vCPUs, summing to 72 s.", "BoltzTraP2, band interpolation and Boltzmann transport (12 atoms, 3 bands, 613 irreducible k-points): 4 s on 4 vCPUs (AMD EPYC).", "Together these used 21 vCPU-minutes."]}}